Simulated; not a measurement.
{"formula": "ZrNiSn", "space_group": "F-43m", "property": "point defect", "of": {"defect": "Sn vacancy"}, "method": {"name": "DD-RSH-CAM supercell at one k-point, with the atoms held where r²SCAN left them after a search in PBEsol, and corrected for its size", "program": "VASP 6.6.1, with our DFT code for the band gap and the permittivities, and pydefect 0.10.1 for the correction"}, "notes": ["VASP then ran DD-RSH-CAM on three of the defect's structures and on the perfect cell, with the atoms held. Those are the states that were stable in r²SCAN or might become so, and the hybrid hasn't tested any other charge. The valence-band top is the perfect cell's highest level, moved by r²SCAN's step from its k-point to the true top, and the gap of 0.3 eV is DD-RSH-CAM's by our DFT code. These values leave out spin–orbit coupling, which hardly changes the ground state's gap. DD-RSH-CAM's share of exact exchange falls from 100% at short range to 5% at long range, which is the inverse of the crystal's electronic permittivity, and is half way between at 0.3 Å. Where a band edge is made of d levels whose shell isn't full, DD-RSH-CAM's gap can be far too wide: by 1 to 3 eV in the monoxides from MnO to NiO (Liu et al., 2020, J. Phys.: Condens. Matter 32, 015502). In our tests it is 0.7 eV too wide in TiO₂, whose shell is empty, and in LiCoO₂, whose cobalt has no moment, it is 6.5 eV where HSE06 gives 4.2.", "The remaining notes are on the crystal's structure and ground state.", "In an intermetallic compound, boride, carbide or silicide of a transition metal, the gap in r²SCAN can be too wide as well as too narrow."], "caution": "Some of these results are doubtful; see the notes after them.", "values": {"host_band_gap_eV": 0.28, "stable_charges": [2, 1, 0], "further_charges_may_be_stable": true, "transition_levels": [{"charges": "+2/+1", "above_valence_band_eV": null, "below_conduction_band_eV": null}, {"charges": "+1/0", "above_valence_band_eV": null, "below_conduction_band_eV": null}]}, "structure": {"cell": {"a": 6.114}, "sites": [["Zr", "4a", 0, 0, 0], ["Ni", "4c", 0.25, 0.25, 0.25], ["Sn", "4b", 0.5, 0.5, 0.5]], "relaxed_in": "r²SCAN", "starting_structure": "a calculated one from the Materials Project"}, "ground_state": {"method": "r²SCAN", "program": "our DFT code", "energy_above_hull_meV_per_atom": 0, "magnetic_order": "none"}, "notes_on_the_results": {"notes": ["Charges from +2 to −2 were calculated, in a supercell of 48 atoms whose images lie 10.6 Å apart. There, at one mean-value k-point, away from Γ, VASP relaxed 13 defect structures with PBEsol, and then, with r²SCAN, the best at each charge that the defect held. A relaxation stops, often at its first step in the second functional, once it is predicted to gain under 4 meV more in the first or 8 meV in the second, and that gain is counted. One that runs out of steps may have up to 50 meV left. The size correction (after Kumagai and Oba) uses a static permittivity of 25.", "A carrier that is widely spread in r²SCAN isn't shown to be localised in the hybrid. In so small a cell its exchange with itself and the size correction then make its level too deep, so that isn't settled.", "As the Fermi level rises through the gap, the defect's charge goes from +2 to +1, then 0. (+2/+1) isn't settled, and came out 0.08 eV above the valence-band top and 0.20 eV below the conduction-band bottom. (+1/0) isn't settled: at a charge of 0, a further electron may well be held like the one before it, but this method can't show by how much. It isn't known whether the defect can turn negative.", "Counting from the valence-band top, the study from r²SCAN's energies, in HSE06's gap of 0.6 eV, has (+2/+1) at 0.16 eV; (+1/0) at 0.28 eV. That puts (+2/+1) 0.42 eV and (+1/0) 0.30 eV below HSE06's conduction-band bottom.", "At a charge of +1, with one unpaired electron, its 4 nearest Ni (at first 2.65 Å away) move about 0.05 Å outwards, and its 6 nearest Zr (at first 3.06 Å away) move by under 0.05 Å on average. At a charge of +2, its 4 nearest Ni (at first 2.65 Å away) move about 0.05 Å outwards, and its 6 nearest Zr (at first 3.06 Å away) move by under 0.05 Å on average.", "This method has missed carriers that trap themselves on low-spin Co in its oxides, so it may miss one on Ni here, and a level near a band edge may in truth be deeper. That near the valence-band top, and at so high a charge, (+2/+1) may not lie in the gap at all, given the error of the correction for the cell's size.", "These further numbers aren't settled. By DD-RSH-CAM's own states, at +2, +1 and 0, (+1/0) lies 0.01 eV inside the conduction band.", "In r²SCAN another spin lay about as low at a charge of 0. The hybrid wasn't run with that spin, so such a charge may be more stable than it seems here.", "The remaining notes are on the crystal's structure and ground state.", "Learned potentials relaxed some other structures of this formula and put them higher, and DFT didn't calculate them, so one may still be lower."], "on_the_method": {"known_error": "This sort of defect wasn't checked systematically, but donors' levels deeper than 0.1 eV were 0.4 eV from measured ones on average, and anion vacancies' 0.2 eV."}}, "run_times": {"this_property": ["Our DFT code, r²SCAN DFPT permittivity and Born charges with their ground state (3 atoms, 7×7×7 k-mesh, further k-points of its own for the field's response): 9 s on 4 vCPUs (Intel Xeon Platinum 8488C).", "Our DFT code, RPA@r²SCAN dielectric matrix at one q-point with its ground state (3 atoms, 2×2×2 k-mesh, 513 empty bands, 150 eV screening cutoff): 5 s on 4 vCPUs (Intel Xeon).", "Our DFT code, DD-RSH-CAM single point (3 atoms, 7×7×7 k-mesh): 35 s on 16 vCPUs (Intel Xeon).", "Our DFT code, DD-RSH-CAM's screened stand-in single point with band energies (3 atoms, 7×7×7 k-mesh, bands at 2 k-points): 31 s on 16 vCPUs (Intel Xeon).", "Our DFT code, r²SCAN single point (3 atoms, 6×6×6 k-mesh): 6 s on 4 vCPUs (Intel Xeon Platinum 8259CL).", "Our DFT code, HSE06 single point with band energies (3 atoms, 7×7×7 k-mesh, bands at 2 k-points): 11 s on 16 vCPUs (AMD EPYC).", "Our DFT code, r²SCAN single point with band energies (3 atoms, 7×7×7 k-mesh, bands at 4 k-points): 3 s on 4 vCPUs (AMD EPYC 9R45).", "Our DFT code, r²SCAN DFPT Γ-point phonons, permittivity and Born charges with their ground state (3 atoms, 7×7×7 k-mesh, further k-points of its own for the field's response): 17 s on 4 vCPUs (Intel Xeon Platinum 8488C).", "pydefect, finite-size charge corrections, 17 runs: 2 to 4 s each on 4 vCPUs, summing to 45 s.", "Its runs, timed or not, include those on the perfect crystal, and the semilocal search for the defect's structures."]}}